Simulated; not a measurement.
{"formula": "ScAu4Zn6", "space_group": "P-6m2", "property": "electric field gradients and quadrupole couplings", "method": {"name": "r²SCAN", "program": "dft", "known_error": "In our tests on 74 crystals, 83 quadrupole couplings of various elements lay typically 10% from the measured ones, and within 25% four times in five, though small ones can be far off."}, "notes": ["Spin–orbit coupling is left out, which can move the gradients at and beside Au. In our tests it moved some heavy elements' by next to nothing, and Bi's in Bi₂Se₃ by over half."], "caution": "Some of these results are doubtful; see the notes after them.", "structure": {"cell": {"a": 7.718, "c": 3.664}, "sites": [["Sc", "1a", 0, 0, 0], ["Au", "1c", "1/3", "2/3", 0], ["Au", "3k", 0.8156, 0.1844, 0.5], ["Zn", "3j", 0.5315, 0.4685, 0], ["Zn", "3k", 0.1942, 0.8058, 0.5]], "relaxed_in": "r²SCAN", "starting_structure": "a calculated one from the Alexandria database"}, "values": {"sites": null}, "ground_state": {"method": "r²SCAN", "program": "dft", "energy_above_hull_meV_per_atom": 71, "magnetic_order": "none"}, "notes_on_the_results": {"notes": ["The gradients are for atoms at rest. Vzz is the tensor's principal value of largest size, in 10²¹ V/m², and η its asymmetry. C_Q is the size of eQVzz/h, for ¹⁹⁷Au, which has spin 3/2 and Q = +547 mb (Stone, IAEA, INDC(NDS)-0833, 2021). A site's number counts its element's sites in the structure's order. None is given as a value, since a gradient at Au didn't settle.", "The gradient at Au1 didn't settle, since its Vzz of about +0.86 changes by 0.61 on a coarser mesh of k-points.", "At Au2, Vzz = −8.45 at right angles to c and η = 0.47, so ¹⁹⁷Au has C_Q = 112 MHz and its NQR line at 57.9 MHz.", "By Löwdin's projections, Au2's d orbitals hold 9.75 electrons, and dxy + dx²−y² − (dxz + dyz)/2 − dz² is +0.01, with z along the axis of Vzz. These counts move charge from anions to cations, so they compare only between sites with like neighbours, and to about 0.03 electron. A positive imbalance makes Vzz more positive, but uneven p orbitals, which aren't counted, often outweigh it.", "Vzz at other sites: Sc −1.92, Zn1 +1.26, Zn2 +2.96.", "At another element's site that isn't called unsure, a coarser mesh of k-points may change the gradient by up to a quarter, or by 0.04 × 10²¹ V/m² where it is small."]}, "run_times": {"this_property": ["r²SCAN single point with electric field gradients (11 atoms, 1,377 k-points, 800 eV cutoff): 72 s on 16 vCPUs (Intel Xeon).", "r²SCAN single point with electric field gradients (11 atoms, 686 k-points, 800 eV cutoff): 3.5 min on 4 vCPUs (Intel Xeon).", "r²SCAN single point (11 atoms, 637 k-points): 61 s on 4 vCPUs (Intel Xeon).", "Together these used 37 vCPU-minutes."]}}